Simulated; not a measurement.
{"material": "a (110) superlattice of rutile TiO₂ and SiO₂, with 1 and 1 planes of cations in turn, stress-free", "wanted": "its permittivity, soft modes and gap, as a capacitor's dielectric", "series": ["a (110) superlattice of rutile TiO₂ and another oxide, with 1 and 1 planes of cations in turn, stress-free: that oxide changes", "a (hkl) superlattice of rutile TiO₂ and SiO₂, with 1 and 1 planes of cations in turn, stress-free: the layers' plane changes", "a (110) superlattice of rutile TiO₂ and SiO₂, stress-free: the number of planes of each changes"], "method": "Plane-wave PAW DFT in VASP 6.6.1 (a patched build, r10), at 0 K and without spin, in a neutral periodic cell, Ti₄Si₄O₁₆. It has a cutoff of 600 eV, mostly the GW potentials, a correction for Pulay stress, and 12 k-points, moved a quarter of a step off Γ. The learned potential PET-MAD searched for distortions from 34 shaken starts, and PBEsol relaxed its lowest minimum. Each functional relaxed the atoms and the lattice itself, and went on downhill wherever a vibration at Γ was unstable, alone or with a strain, whose stiffness was taken from the learned potential. So only distortions with this cell's period were tried. Force constants are by central differences: along all 69 directions in PBEsol, and along the soft and polar ones (9 in r²SCAN+rVV10 and 8 in the LDA) in the others, with PBEsol's between the rest. Optical permittivities and Born charges are by perturbation theory, which VASP doesn't have for meta-GGAs. So each permittivity that is labelled r²SCAN+rVV10 has that functional's structure and forces, but PBEsol's optical part and Born charges on that structure. For fields of 1 MV/cm, the atoms are relaxed at fixed strain under the field's forces on their zero-field Born charges, with the symmetry that the field leaves. Gaps are on a finer mesh through Γ. A hybrid's is for the r²SCAN+rVV10 structure, as PBEsol's gap there plus the hybrid's change from it on a coarse mesh. The dielectric-dependent hybrid is PBE0 with its share of exact exchange set to 1 over PBEsol's mean optical permittivity there.", "definitions": "Permittivities are relative and at fixed strain, for one domain with classical ions at 0 K, and have no part from moving walls, hopping defects or carriers. a, b and c are the conventional axes of the ideal rutile structure, as this cell deforms them. Where it shears them, values along a, b and c are along the three perpendicular directions that lie nearest to them. A mean is a third of the trace. A numerical range is for every force constant being 0.1 eV/Å² stiffer or softer, and a permittivity is given as over a value where a direction that carries a dipole is too flat to resolve. The permittivity between two fields is the change in electric displacement over the change in field, each applied to the relaxed cell. An axis's soft mode is the lowest transverse vibration that gives at least a tenth of the ions' permittivity along it, or else the one that gives most. Where several give about a tenth, a slight change in the forces can change which that is. A negative frequency is an imaginary one. A polar distortion is one that allows a polarisation which the ions on their ideal sites wouldn't, and may be only a dopant's off-centring. Shifts are from the nearest ideal sites, less the anions' mean shift. Their polarisation has no part from the electrons, and includes that of the atoms that move around a dopant or vacancy, which isn't ferroelectricity. Space groups hold within 0.012 Å, and coordinations are Hoppe's effective ones. A cell's framework is the bonds of the cations on Ti's sites, up to 1.3 times each one's mean length. The cell counts as its phase while it keeps most of the ideal framework's bonds, gains few others, and keeps roughly its shape, so it may be tilted, distorted, or rebuilt around a dopant.", "known_errors": ["Against measurements, where the first method is judged by marks that were set beforehand. In these checks alone, a cell with any polar distortion counts as having a 1/ε of 0, since none of the measured crystals is ferroelectric.", "1/ε of rutile, anatase, SnO₂ and GeO₂ at room temperature, in r²SCAN+rVV10, PBEsol and the LDA: 7 values are off by a mean 27%, 31% and 21%, or with signs −23%, −31% and −19% (mark 20%). That misses.", "1/ε of rutile, titanates and BaZrO₃ under 50 K, in r²SCAN+rVV10, PBEsol and the LDA: 6 values are off by a mean 32%, 49% and 31%, or with signs −27%, −49% and −2.7% (mark 20%). That misses.", "1/ε between undoped oxides or their axes, in r²SCAN+rVV10, PBEsol and the LDA: 20 changes are off by 23%, 24% and 26% of their mean size (mark 50%); the sign is right in 20, 20 and 20 of 20 (mark 80%). That passes. Scored again afterwards, with each polar cell's own permittivity: 20 changes are off by 24%, 26% and 26% of their mean size; the sign is right in 20, 19 and 20 of 20.", "SrTiO₃'s permittivity between ±1 MV/cm at room temperature, from a fit that is probably extrapolated, and which of two directions in rutile a field lowers more, in r²SCAN+rVV10, PBEsol and the LDA: 1 value is off by 39%, 54% and 17%, or with signs 39%, 54% and 17% (mark 30%); the sign is right in 1, 1 and 1 of 1 (mark 100%). That misses.", "Undoped oxides' soft modes at room temperature, in r²SCAN+rVV10, PBEsol and the LDA: 11 values are off by a mean 17%, 27% and 15%, or with signs −14%, −27% and −9% (mark 15%). That misses.", "Undoped oxides' lattice constants at room temperature, in r²SCAN+rVV10, PBEsol and the LDA: 12 values are off by a mean 0.2%, 0.3% and 1.2%, or with signs −0.2%, −0.3% and −1.2% (mark 0.5%). That passes.", "Undoped oxides' optical permittivity, which for the first method is PBEsol's on its structure, in r²SCAN+rVV10, PBEsol and the LDA: 7 values are off by a mean 15%, 16% and 15%, or with signs 15%, 16% and 15% (mark 10%). That misses.", "Undoped oxides' gaps, mostly optical ones, in HSE06, the dielectric-dependent hybrid, r²SCAN+rVV10, PBEsol and the LDA: 18 values are off by a mean 8%, 6%, 29%, 42% and 40%, or with signs −2.6%, 3.0%, −29%, −42% and −40% (mark 10%); 11 changes are off by 38%, 20%, 38%, 48% and 43% of their mean size (mark 50%); the sign is right in 10, 11, 10, 9 and 10 of 11 (mark 80%). That passes.", "No superlattice has a check against measurements.", "Undoped rutile TiO₂ is much too soft here. Its permittivity in r²SCAN+rVV10 is about 270 along a and 440 along c, against a measured 90 and 167 at room temperature, and 115 and 251 at 4 K (Samara and Peercy). So it probably turns polar too readily with strain or dopants. In PBEsol even the stress-free crystal distorts, by its vibration at (½, ½, ¼), which the real one doesn't.", "A ferroelectric cell's permittivity is that of one frozen domain. So a dopant or strain that makes it more polar can lower it here, and yet raise it at room temperature, by bringing the Curie point nearer. No such permittivity has a check against measurements.", "A finer k-mesh moved a soft mode's force constant by up to 0.1 eV/Å² in rutile, anatase and SrTiO₃, which is about 3% of a permittivity of 100, and 30% of one of 1,000. Equivalent axes can differ by as much. Four cases were repeated whole on finer meshes, which moved their gaps by under 1%.", "In the first 63 repeats in Quantum ESPRESSO, with other potentials, PBEsol's 1/ε differed by a median 3%. Soft crystals differed more: KTaO₃'s permittivity was about 330 here and 2,500 there, and BaO's 109 and 75.", "The learned potential slightly favours polar forms. Of the first 135 cells that were searched again from another seed, two ended lower, by 1 and 4 meV per formula unit. "], "doubts": ["Some of these results are doubtful; see the notes after them."], "static_permittivity_normal_to_the_layers": {"r²SCAN+rVV10": 24.9, "PBEsol": 26.2, "LDA": 24.4}, "static_permittivity_along_a_b_c": {"r²SCAN+rVV10": [35.3, 35.3, 50.6], "PBEsol": [33.6, 33.6, 40.0], "LDA": [29.2, 29.2, 42.1]}, "mean_static_permittivity": {"r²SCAN+rVV10": 40.4, "PBEsol": 35.7, "LDA": 33.5}, "principal_static_permittivities": {"r²SCAN+rVV10": [24.9, 45.7, 50.6], "PBEsol": [26.2, 40.0, 40.9], "LDA": [24.4, 34.0, 42.1]}, "optical_permittivity_along_a_b_c": {"PBEsol on the r²SCAN+rVV10 structure": [5.39, 5.39, 6.28], "PBEsol": [5.36, 5.36, 6.19], "LDA": [5.36, 5.36, 6.22]}, "normal to the layers": {"static_permittivity's_numerical_range": {"r²SCAN+rVV10": [24.7, 25.2], "PBEsol": [25.9, 26.5], "LDA": [24.2, 24.7]}, "permittivity_between_fields_of_±1_MV_per_cm": {"r²SCAN+rVV10": 24.9, "PBEsol": 26.2, "LDA": 24.4}, "polarisation_gained_in_each_field_uC_per_cm2": {"r²SCAN+rVV10": [2.12, 2.12], "PBEsol": [2.23, 2.23], "LDA": [2.07, 2.07]}, "energy_stored_in_each_field_J_per_cm3": {"r²SCAN+rVV10": [1.06, 1.06], "PBEsol": [1.12, 1.12], "LDA": [1.03, 1.03]}}, "soft_mode_along_a_b_c_per_cm": {"r²SCAN+rVV10": [205, 205, 120], "PBEsol": [212, 212, 136], "LDA": [243, 243, 130]}, "its_share_of_the_ions'_permittivity": {"r²SCAN+rVV10": [0.49, 0.49, 0.37], "PBEsol": [0.48, 0.48, 0.12], "LDA": [0.44, 0.44, 0.22]}, "the_cell's_lowest_and_highest_optical_vibration_per_cm": {"PBEsol": [90, 893]}, "gap_eV": {"r²SCAN+rVV10": 1.78, "PBEsol": 1.45, "LDA": 1.4, "HSE06": 3.03, "dielectric-dependent hybrid": 3.07}, "dielectric-dependent_hybrid's_share_of_exact_exchange": 0.176, "space_group": {"r²SCAN+rVV10": "Pmm2, with a polar distortion", "PBEsol": "Pmm2, with a polar distortion", "LDA": "Pmm2, with a polar distortion"}, "a_b_c_A": {"r²SCAN+rVV10": [4.421, 4.421, 2.797], "PBEsol": [4.438, 4.438, 2.796], "LDA": [4.4, 4.4, 2.781]}, "angles_deg": {"r²SCAN+rVV10": [90.0, 90.0, 90.2], "PBEsol": [90.0, 90.0, 90.1], "LDA": [90.0, 90.0, 90.1]}, "volume_per_formula_unit_A3": {"r²SCAN+rVV10": 27.34, "PBEsol": 27.53, "LDA": 26.92}, "mean_polar_shift_of_Ti_along_a_b_c_A": {"r²SCAN+rVV10": [0.0, 0.0, -0.047], "PBEsol": [0.0, 0.0, -0.061], "LDA": [0.0, 0.0, -0.053]}, "polarisation_of_the_ions'_shifts_by_formal_charges_uC_per_cm2": {"r²SCAN+rVV10": 6.4, "PBEsol": 8.2, "LDA": 7.5}, "what_explains_them_in_r²SCAN+rVV10": {"by_element": {"Ti": {"mean_bond_A": 1.903, "shortest_bond_A": 1.858, "coordination": 5.8, "largest_shift_A": 0.1, "mean_PBEsol_born_charge_along_a_b_c_e": [5.26, 5.26, 7.21]}, "Si": {"mean_bond_A": 1.827, "shortest_bond_A": 1.794, "coordination": 5.9, "largest_shift_A": 0.01, "mean_PBEsol_born_charge_along_a_b_c_e": [4.5, 4.5, 4.2]}, "O": {"largest_shift_A": 0.11, "mean_PBEsol_born_charge_along_a_b_c_e": [-2.44, -2.44, -2.85]}}, "framework's_bonds": {"ideal": 48, "lost": 0, "new": 0}, "valence_edge": {"over_the_mean_potential_at_the_oxygen_cores_eV": 123.25, "elements'_shares": {"O": 0.99}}, "conduction_edge": {"over_the_mean_potential_at_the_oxygen_cores_eV": 125.04, "elements'_shares": {"Ti": 0.79, "O": 0.16, "Si": 0.05}}}, "changes": {"from": "rutile TiO₂, stress-free", "1000 over the mean static permittivity": {"r²SCAN+rVV10": 21.6, "PBEsol": 25.9, "LDA": 25.8, "methods_agree_on_the_sign": "yes"}, "the gap, in eV": {"r²SCAN+rVV10": -0.43, "PBEsol": -0.42, "LDA": -0.44, "HSE06": -0.37, "dielectric-dependent hybrid": 0.07, "methods_agree_on_the_sign": "no"}}, "r²SCAN+rVV10_structure": {"cell_A": [[0.0, 0.0, 5.594], [4.414, 4.414, 0.0], [-4.428, 4.428, 0.0]], "fractional_positions": {"Ti": "0.2335 0.0000 0.5000; 0.7335 0.0000 0.5000; 0.0028 0.0000 0.0000; 0.5028 0.0000 0.0000", "Si": "0.2514 0.5000 0.0000; 0.7514 0.5000 0.0000; 0.9993 0.5000 0.5000; 0.4993 0.5000 0.5000", "O": "0.0011 0.2126 0.5000; 0.2533 0.0000 0.8020; 0.2533 0.0000 0.1980; 0.5011 0.2126 0.5000; 0.7533 0.0000 0.8020; 0.7533 0.0000 0.1980; 0.2505 0.5000 0.6912; 0.7505 0.5000 0.6912; 0.0016 0.3189 0.0000; 0.0016 0.6811 0.0000; 0.2505 0.5000 0.3088; 0.5016 0.3189 0.0000; 0.5016 0.6811 0.0000; 0.7505 0.5000 0.3088; 0.0011 0.7874 0.5000; 0.5011 0.7874 0.5000"}}, "notes_on_the_results": {"doubts": ["In r²SCAN+rVV10, PBEsol and the LDA the cell is polar, so its permittivity may be a frozen ferroelectric's, and far from that at room temperature."]}, "run_times": ["a search with the learned potential PET-MAD (24 atoms): 96 s on 16 vCPUs (AMD EPYC).", "PBEsol relaxation in VASP, 2 runs (24 atoms): 82 to 147 s each on 16 vCPUs (AMD EPYC, Intel Xeon).", "PBEsol forces on displaced atoms in VASP, 2 runs (24 atoms): 676 to 708 s each on 16 vCPUs (AMD EPYC).", "r²SCAN+rVV10 relaxation in VASP (24 atoms): 621 s on 16 vCPUs (Intel Xeon).", "PBEsol permittivity and Born charges by perturbation theory in VASP, 2 runs (24 atoms): 447 to 526 s each on 16 vCPUs (AMD EPYC).", "r²SCAN+rVV10 forces on displaced atoms in VASP, 3 runs (24 atoms): 514 to 712 s each on 16 vCPUs (AMD EPYC, Intel Xeon).", "r²SCAN+rVV10 relaxation under constant forces in VASP (24 atoms): 482 s on 16 vCPUs (AMD EPYC).", "r²SCAN+rVV10 levels on a fine mesh in VASP (24 atoms): 295 s on 16 vCPUs (Intel Xeon).", "PBEsol relaxation under constant forces in VASP (24 atoms): 138 s on 16 vCPUs (AMD EPYC).", "PBEsol levels on a fine mesh in VASP, 2 runs (24 atoms): 103 to 176 s each on 16 vCPUs (AMD EPYC, Intel Xeon).", "LDA relaxation in VASP (24 atoms): 149 s on 16 vCPUs (AMD EPYC).", "LDA forces on displaced atoms in VASP (24 atoms): 328 s on 16 vCPUs (AMD EPYC).", "LDA permittivity and Born charges by perturbation theory in VASP (24 atoms): 349 s on 16 vCPUs (AMD EPYC).", "LDA relaxation under constant forces in VASP (24 atoms): 77 s on 16 vCPUs (Intel Xeon).", "LDA levels on a fine mesh in VASP (24 atoms): 153 s on 16 vCPUs (AMD EPYC).", "HSE06 single point in VASP (24 atoms): 432 s on 32 vCPUs (AMD EPYC).", "dielectric-dependent hybrid single point in VASP (24 atoms): 354 s on 32 vCPUs (Intel Xeon)."]}